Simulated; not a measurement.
{"formula": "Zr6CuTe2", "space_group": "P-62m", "property": "electron–phonon coupling and superconductivity", "method": {"name": "Harmonic phonons and their coupling to the electrons by linear response in r²SCAN, without spin–orbit coupling, and then the isotropic Eliashberg equations, with an assumed μ* of 0.13, the conventional value (arXiv:cond-mat/9604124), which we take at the phonons' root mean square energy", "program": "dft", "known_error": "In our tests on 39 superconductors it gave 0.3 to 5.5 times the measured transition temperature, and typically 1.3 times, on 20 its λ was typically 1.5 times the value inferred from experiment, and a few metals that hardly superconduct, or don't, got transitions of up to 12 K."}, "notes": ["The mesh of phonons stands for a supercell 11 Å wide. The electrons' smearing of 0.4 eV, with which the phonons were calculated, can hide a weak charge-density wave. For the sums over the Fermi surface, the phonons and their coupling were interpolated onto a much denser mesh.", "A transition temperature of zero means that none was found down to 0.1 K."], "structure": {"cell": {"a": 7.654, "c": 3.818}, "sites": [["Zr", "3f", 0.4078, 0, 0], ["Zr", "3g", 0.7604, 0, 0.5], ["Cu", "1a", 0, 0, 0], ["Te", "2d", "1/3", "2/3", 0.5]], "relaxed_in": "r²SCAN", "starting_structure": "a calculated one from the Alexandria database"}, "values": {"electron_phonon_coupling_lambda": 0.29, "lambda_by_the_element_that_moves": {"Zr": 0.2, "Cu": 0.03, "Te": 0.06}, "three_lowest_branches_share_of_lambda_percent": 9, "most_strongly_coupled_share_of_the_zone_that_gives_half_of_lambda_percent": 16, "superconducting_temperature_K": 0.0, "superconducting_temperature_at_other_mu_star_K": {"0.10": 0, "0.16": 0}, "superconducting_temperature_anisotropic_K": 0.0, "sommerfeld_coefficient_with_phonon_enhancement_mJ_per_K2_per_mol_of_formula_units": 15, "states_of_both_spins_at_fermi_level_per_eV_per_atom": 0.56, "plasma_energy_eV": 2.2, "root_mean_square_fermi_speed_1e6_m_per_s": 0.26, "coupling_weighted_logarithmic_mean_phonon_energy_meV": 18, "coupling_weighted_root_mean_square_phonon_energy_meV": 20, "lambda_times_mean_square_phonon_energy_meV2": 110, "phonon_energy_below_which_half_of_lambda_lies_meV": 19, "highest_phonon_energy_meV": 32}, "ground_state": {"method": "r²SCAN", "program": "dft", "energy_above_hull_meV_per_atom": 0, "magnetic_order": "none"}, "notes_on_the_results": {"notes": ["With an eighth of the points on the mesh for the Fermi surface, λ comes out within 1%. The density of states on the mesh for the Fermi surface is 6% above the converged one, so λ is probably about as much too high. The figure that is given for the states at the Fermi level is the converged one, and not the mesh's. The phonons' own mesh wasn't refined. At q = (0, 0, 0.5) and q = (0.5, 0, 0.5) in the reciprocal axes of the cell that is given, where a distortion would double the primitive cell, the phonons are merely interpolated, so an instability there could be missed."]}, "run_times": {"this_property": ["r²SCAN single point, 2 runs (9 atoms): 12 s (54 k-points) and 39 s (637 k-points) on 4 vCPUs (Intel Xeon).", "r²SCAN relaxation (9 atoms, 250 k-points, 2 steps): 21 s on 4 vCPUs (Intel Xeon).", "r²SCAN DFPT electron–phonon coupling with its ground state, Boltzmann resistivity and Eliashberg equations (9 atoms, 324 k-points, 12-point q-mesh, 6,144-point fine k- and q-mesh): 14 min on 60 vCPUs (Intel Xeon).", "Together these used 14 vCPU-hours."]}}